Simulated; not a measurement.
{"title": "The resistivity that dilute I adds to Ru", "method": "Plane-wave PAW DFT in our DFT code, at 570 eV with a Fermi–Dirac smearing of 0.1 eV. In a small cell of 72 sites, r²SCAN relaxed each defect from one or more shaken starts with no symmetry, and the lowest end was searched for lower electronic and magnetic states in each functional but LAK, which is run without spin, and only where r²SCAN finds no moment. A moment that gains under 0.01 eV is dropped. That form, and up to two within 0.2 eV of it, were then relaxed with their symmetry held in a large cell of 216 sites at the crystal's own lattice, which chose between them. The resistivity is that of a lone defect in the infinite metal, to all orders in the large cell's self-consistent potential (on 4×4×4 k-points), and is averaged over its equivalent sites and orientations. One at.% is one defect for each 100 of the crystal's atoms. PBEsol, RPBE and LAK take the same structure, scaled to their own volume of the crystal. It's the cold, dilute limit, with no phonons, clusters or Kondo effect, and with no spin–orbit coupling unless that is named.", "our tests": "In our r²SCAN tests on about ten symmetric defects in six good metals, a denser mesh or a smearing of 0.04 eV changed the resistivity by at most 2%, and a cell of half the size by at most 4% (or 5% for one very weak scatterer). On 28 impurities' places, about twice as many fresh starts of the same kinds found nothing lower by more than about 0.01 eV, but other kinds of start often did. The functionals' spread is no bound on the error. Where H, B, C, N, O, F, P, S, Cl or Ar stands for a host atom, it was also searched from farther off that site. That found a lower form or pair at about one site in five, as their records say. Other guests had that search only in a few roomy hosts. About 600 of the searched sites also had a wider search in VASP, which led to a still lower form or pair at about 4% of them, so some of the rest probably have one too.", "lab check": "This method passed its lab check on elemental metals. The main method differed from the measured residual resistivities of 67 solutes and vacancies, in 12 elemental metals, by 30% on average, where our limit for passing is 35%. The 6 vacancies were off by a factor of 1.6 on average (5 too high), and the 12 solutes in cobalt by a factor of 1.6 on average (11 too low). The worst was a magnetic solute, too low by a factor of 4.9 in r²SCAN, but within a quarter in three other functionals. The main method differed from 6 less certain values, among them Ru's only two, by a factor of 2.3 on average. We found no measurement for Rh, Ir or a compound.", "host": {"formula": "Ru", "structure": "hcp", "space group": "P6_3/mmc (194)", "a, b and c in r²SCAN, Å": [2.705, 2.705, 4.264]}, "defects": [{"defect": "I on the Ru site", "the added resistivity in the dilute limit, in µΩ·cm per at.%, as a mean over directions": {"r²SCAN": 9.64, "PBEsol": 9.69, "RPBE": 9.93, "LAK": 9.83}, "the methods' range, as % of their mean": 3, "that resistivity along each axis, in r²SCAN": {"a": 10.2, "c": 8.48}, "that resistivity from the small cell, in r²SCAN": {"relaxed": 9.59, "with the host's atoms left on their sites": 8.42}, "the relaxed defect, in r²SCAN": {"nearest atoms' distances from it, Å (and those of their sites in the perfect crystal)": ["6 Ru at 2.72 (2.64)", "6 Ru at 2.78 (2.70)"], "largest move of a host atom, Å": 0.08, "swelling of the crystal at a fixed number of sites, Å³, from the stress": 7.7, "Bader charge, e": 0.02}, "search": {"starts": 1}}], "series": ["The resistivity of I in place of an atom in conductors for wiring", "The resistivity of foreign atoms on the Ru site of Ru"], "structures, in r²SCAN": {"crystal": {"primitive vectors, Å": [[2.7045, 0.0, 0.0], [-1.3523, 2.3422, 0.0], [0.0, 0.0, 4.2635]], "atoms, Å": ["Ru 0 1.5615 1.0659", "Ru 1.3523 0.7807 3.1976"], "supercell, in primitive vectors": [[3, -3, 0], [-3, -6, 0], [0, 0, -4]]}, "I on the Ru site": {"place in the crystal, Å": [0.0, 1.561, 1.066], "nearest atoms, from there": ["I 0 0 0", "Ru 0 1.604 -2.194", "Ru 0 1.604 2.194", "Ru 1.389 -0.802 -2.194", "Ru 1.389 -0.802 2.194", "Ru -1.389 -0.802 -2.194", "Ru -1.389 -0.802 2.194", "Ru 2.782 0.012 0", "Ru 1.401 2.403 0", "Ru -1.401 2.403 0", "Ru 1.38 -2.415 0", "Ru -1.38 -2.415 0", "Ru -2.782 0.012 0", "Ru 2.706 1.562 -2.142", "Ru 2.706 1.562 2.142", "Ru 0 -3.125 -2.142", "Ru 0 -3.125 2.142", "Ru -2.706 1.562 -2.142", "Ru -2.706 1.562 2.142", "Ru 0 0 4.266", "Ru 0 0 -4.266"]}}, "run_times": ["r²SCAN relaxation of the perfect crystal in our DFT code (2 atoms): 9 s on 8 vCPUs (AMD EPYC).", "r²SCAN relaxations from several starts, without symmetry, in our DFT code (72 atoms): 1,083 s on 16 vCPUs (Intel Xeon).", "r²SCAN search for lower electronic states in our DFT code (72 atoms): 780 s on 16 vCPUs (AMD EPYC).", "PBEsol stresses of the perfect crystal, for its volume, in our DFT code (2 atoms): 14 s on 8 vCPUs (AMD EPYC).", "PBEsol search for lower electronic states in our DFT code (72 atoms): 240 s on 16 vCPUs (Intel Xeon 6975P-C).", "RPBE stresses of the perfect crystal, for its volume, in our DFT code (2 atoms): 15 s on 8 vCPUs (AMD EPYC).", "RPBE search for lower electronic states in our DFT code (72 atoms): 197 s on 16 vCPUs (AMD EPYC).", "r²SCAN relaxation in our DFT code (216 atoms): 348 s on 16 vCPUs (AMD EPYC).", "r²SCAN residual resistivity in our DFT code, 3 runs (72 to 216 atoms): 162 to 551 s each on 16 vCPUs (AMD EPYC, Intel Xeon 6975P-C).", "PBEsol residual resistivity in our DFT code, in which at least one calculation stopped for want of memory: 530 s on 16 vCPUs (Intel Xeon 6975P-C).", "PBEsol residual resistivity in our DFT code (216 atoms): 31 s on one H100.", "RPBE residual resistivity in our DFT code, in which at least one calculation stopped for want of memory: 481 s on 16 vCPUs (Intel Xeon).", "RPBE residual resistivity in our DFT code (216 atoms): 34 s on one H100.", "LAK stresses of the perfect crystal, for its volume, in our DFT code (2 atoms): 19 s on 8 vCPUs (AMD EPYC).", "LAK residual resistivity in our DFT code, in which at least one calculation stopped for want of memory: 441 s on 16 vCPUs (Intel Xeon 6975P-C).", "LAK residual resistivity in our DFT code (216 atoms): 36 s on one H100.", "r²SCAN single point on the perfect supercell in our DFT code, 2 runs (72 to 216 atoms): 18 to 61 s each on 16 vCPUs (AMD EPYC).", "PBEsol single point on the perfect supercell in our DFT code (216 atoms): 57 s on 16 vCPUs (AMD EPYC).", "RPBE single point on the perfect supercell in our DFT code (216 atoms): 56 s on 16 vCPUs (AMD EPYC).", "r²SCAN stresses of the perfect crystal, for its volume, in our DFT code (2 atoms): 17 s on 8 vCPUs (AMD EPYC)."]}